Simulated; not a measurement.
{"formula": "Cs2PbCuF6", "space_group": "Fm-3m", "property": "effective masses", "method": {"name": "r²SCAN without spin–orbit coupling or phonons, as the bare bands' conductivity masses, averaged over each edge's carriers at 300 K", "program": "The DFT code and BoltzTraP2 26.3.1", "known_error": "We have no test on magnets, whose masses depend strongly on the functional."}, "notes": ["The distance to the next band is the least at one k-point, among the states within 0.1 eV of the edge.", "The masses are averaged over magnetic domains.", "Spin–orbit coupling on its heavy atoms can change the masses markedly.", "The moments are held in their order, which a real crystal may have lost at 300 K. Another order, even of nearly the same energy, can halve or double a heavy mass.", "The remaining notes are on the crystal's structure and ground state.", "r²SCAN can choose the wrong magnetic order, or give one to a crystal that really has none."], "caution": "Some of these results are doubtful; see the notes after them.", "structure": {"cell": {"a": 8.983}, "sites": [["Cs", "8c", 0.25, 0.25, 0.25], ["Pb", "4a", 0, 0, 0], ["Cu", "4b", 0.5, 0.5, 0.5], ["F", "24e", 0.2715, 0, 0]], "relaxed_in": "r²SCAN", "starting_structure": "a calculated one from the Open Quantum Materials Database"}, "values": {"electron_mass_mₑ": 1.6, "electron_density_of_states_mass_mₑ": 2.7, "effective_density_of_conduction_states_at_300_K_per_cm3": 1.1e+20, "distance_to_the_next_conduction_band_of_its_spin_eV": 3.23, "hole_mass_mₑ": 1.1, "hole_density_of_states_mass_mₑ": 1.9, "effective_density_of_valence_states_at_300_K_per_cm3": 6.7e+19, "distance_to_the_next_valence_band_of_its_spin_eV": 0.51}, "ground_state": {"method": "r²SCAN", "program": "dft", "energy_above_hull_meV_per_atom": 29, "magnetic_order": "antiferromagnetic"}, "notes_on_the_results": {"notes": ["The gap of these bands, 0.52 eV, is well under HSE06's, 3.14, but HSE06 can overstate the gaps of such compounds, so either may be the nearer.", "The magnetic cell is twice as large as the crystal's primitive cell. That folds the bands, so the next band can be the same one, brought from another wavevector.", "The remaining notes are on the crystal's structure and ground state.", "In its magnetic order, a distortion strains the crystal by up to 2.8% and shifts atoms by up to 0.09 Å, which is averaged out in the structure that is given.", "Without a U, the gap in r²SCAN of a compound with moments on an open d shell can be several times too narrow."]}, "run_times": {"this_property": ["r²SCAN single point with band energies, 5 runs (20 atoms, 96 k-points, spin-polarised): from 19 s (bands at 24 k-points) to 45 s (bands at 320 k-points) on 16 vCPUs, summing to 2.6 min.", "BoltzTraP2, band interpolation and Boltzmann transport (20 atoms, 4 bands, 373 irreducible k-points): 4 s on 4 vCPUs (Intel Xeon).", "Together these used 42 vCPU-minutes."]}}